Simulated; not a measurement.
{"formula": "Na2InPuF8", "space_group": "Pmmm", "property": "relaxed structure and formation energy", "method": {"name": "r²SCAN", "program": "dft", "known_error": "On compounds of Pa to Cm in our tests, with or without rVV10, it missed over 50 measured formation enthalpies by 0.07 to 0.08 eV per atom and 147 volumes by 2.2% on average."}, "notes": ["A learned potential took the relaxation's first steps, and DFT finished it. No distortion of lower symmetry was looked for, except any that an order of spins or orbitals brings, so the crystal may be unstable against one.", "The values with spin–orbit coupling rest on a further run, with no atom moved and the spins started along c. All the others leave it out. With Pa to Cm we haven't tested the coupling's effect on the formation energy against measurement, and it can differ much between functionals and between programs.", "The hull is built from a list of measured and predicted phases of these elements, in the same method. Most of those were relaxed by a learned potential and then loosely by DFT, which in a few left the potential's cell as it was.", "In our tests the cohesive energies of Th to Cm missed by up to 1 eV per atom.", "The density takes Pu's mass number as 244.", "A label such as F1 counts that element's sites, in the structure's order.", "The formation energy is relative to bcc Na, tetragonal In, distorted δ-Pu (not its usual form, antiferromagnetic in r²SCAN, unlike the real metal) and F₂ molecules.", "Our list of phases has no other structure of this formula, so none was compared.", "A partly filled 5f shell has several states in r²SCAN, and a calculation can end in one that is up to 0.1 eV per atom above the lowest, with another gap and another ranking of the magnetic orders.", "The moments on plutonium are the spins alone, without the orbital moment, which opposes the spin and is usually as large or larger. The real moments on plutonium, and their order, may be quite different, or they may vanish. With five 5f electrons plutonium's real moment is about 1 μB at most, and with six it is zero, so a larger spin here doesn't mean a larger real moment.", "Plutonium has no stable isotope, so this crystal is radioactive.", "Its two gaps alone don't show whether spin–orbit coupling has inverted the bands.", "With spin–orbit coupling a gap in r²SCAN is usually too narrow, unless the bands are inverted, so it needn't be nearer the real one than the gap without.", "r²SCAN can choose the wrong magnetic order, or give one to a crystal that really has none."], "caution": "Some of these results are doubtful; see the notes after them.", "values": {"formation_energy_eV_per_atom": -3.315, "energy_above_hull_meV_per_atom": 35, "cohesive_energy_eV_per_atom": 4.55, "band_gap_eV": 0.51, "gap_is_direct": false, "least_direct_gap_eV": 0.54, "density_g_per_cm3": 5.84, "volume_Å3_per_atom": 13.2, "magnetic_order": "ferromagnetic", "kind_of_order_is_decided_in_this_method": false, "net_moment_μB_per_formula_unit": 5.0, "formation_energy_with_spin_orbit_eV_per_atom": -3.304, "band_gap_with_spin_orbit_eV": 0.3, "dimensions_of_bonding": 3, "is_polar": false, "nearest_neighbours_Å": {"In–F": 2.18, "Na–F": 2.34, "Pu–F": 2.35}, "neighbours": {"Na": "8 F (2 at 2.34, 4 at 2.40 and 2 at 2.44 Å) [NaF₈ cube]", "In": "8 F (4 at 2.18 and 4 at 2.26 Å) [InF₈ cube]", "Pu": "8 F (4 at 2.35 and 4 at 2.39 Å) [PuF₈ cube]", "F1": "2 In at 2.26 Å and 2 Na at 2.34 Å", "F2": "2 Pu at 2.35 Å and 2 Na at 2.44 Å", "F3": "1 In at 2.18 Å, 1 Pu at 2.39 Å and 2 Na at 2.40 Å"}, "shortest_distances_of_other_pairs_Å": {"Na–Na": 3.54, "Na–In": 3.78, "In–Pu": 3.79, "In–In": 3.81, "Pu–Pu": 3.81, "Na–Pu": 3.9}, "lowest_mixture_of_other_formulas": [{"formula": "Na3InF6", "space_group": "P2_1/c", "share_of_atoms": 0.417, "formation_energy_eV_per_atom": -2.945, "structure_is_from": "the Materials Project"}, {"formula": "PuF3", "space_group": "P6_3cm", "share_of_atoms": 0.333, "formation_energy_eV_per_atom": -4.194, "structure_is_by_analogy": true}, {"formula": "NaInF4", "space_group": "P2_1", "share_of_atoms": 0.25, "formation_energy_eV_per_atom": -2.9, "structure_is_from": "our own calculations"}], "energy_above_that_mixture_meV_per_atom": 35}, "structure": {"cell": {"a": 3.808, "b": 5.48, "c": 7.589}, "sites": [["Na", "2q", 0, 0, 0.233], ["In", "1f", 0.5, 0.5, 0], ["Pu", "1h", 0.5, 0.5, 0.5], ["F", "2m", 0, 0.2787, 0], ["F", "2n", 0, 0.2491, 0.5], ["F", "4v", 0.5, 0.2671, 0.2333]], "relaxed_in": "r²SCAN", "before_relaxation": {"source": "a calculated one from the Alexandria database", "space_group": "Pmmm", "cell": {"a": 3.839, "b": 5.582, "c": 7.715}, "sites": [["Na", "2q", 0, 0, 0.2344], ["In", "1f", 0.5, 0.5, 0], ["Pu", "1h", 0.5, 0.5, 0.5], ["F", "2m", 0, 0.2779, 0], ["F", "2n", 0, 0.2543, 0.5], ["F", "4v", 0.5, 0.2699, 0.2361]]}}, "notes_on_the_results": {"notes": ["Another state ties with parallel spins, which are shown by convention.", "Through its 8 F, Na shares edges with 4 Na, 4 In and 4 Pu. Through its 8 F, In shares edges with 8 Na, 2 In and 2 Pu. Through its 8 F, Pu shares edges with 8 Na, 2 In and 2 Pu.", "The magnetic order is undecided, since the lowest states are too close to rank with confidence.", "The magnetic order is in doubt, since the runs that ranked the orders may have filled the orbitals differently.", "The band gap is indirect, from the zone-boundary point k = (0, 0.5, 0) to the zone-boundary point k = (0.5, 0.5, 0). Both edges of the gap belong to the majority spin. The least direct gap within one spin lies at the zone-boundary point k = (0.5, 0.5, 0). r²SCAN puts the filled 5f levels of plutonium too high and the empty ones too low, so the real gap may be much wider than r²SCAN's, as it was by 1.5 to 2 eV in our tests of three dioxides. Here k is in the reciprocal axes of the conventional cell."]}, "run_times": {"relaxation_and_ground_state": ["The learned potential PET-OMat, first guess at the structure, which DFT may not use (12 atoms): 8 s on 4 vCPUs (AMD EPYC).", "r²SCAN single point, 14 runs (spin-polarised): from 34 s (12 atoms, 96 k-points, light settings) to 2.6 min (12 atoms, 240 k-points) on 4 vCPUs (Intel Xeon), summing to 16 min.", "r²SCAN single point, 3 runs (24 atoms, 128 k-points, spin-polarised): 68 s to 2.8 min each on 16 vCPUs (Intel Xeon), summing to 5.2 min.", "r²SCAN relaxation, 4 runs (spin-polarised): from 50 s (24 atoms, 72 k-points, 2 steps) to 3.0 min (24 atoms, 128 k-points, 2 steps) on 16 vCPUs (Intel Xeon), summing to 6.8 min.", "r²SCAN single point with band energies, 2 runs (12 atoms, 240 k-points, spin-polarised): 33 s (bands at 23 k-points) and 52 s (bands at 164 k-points) on 16 vCPUs (Intel Xeon).", "r²SCAN single point with band energies (12 atoms, 80 k-points, bands at 20 k-points, spin-polarised): 50 s on 4 vCPUs (Intel Xeon).", "r²SCAN+SOC single point with band energies, 2 runs (12 atoms, 80 k-points): 80 s (bands at 20 k-points) and 3.6 min (with a search for the band edges over many further k-points) on 16 vCPUs (Intel Xeon).", "Together these used 6.0 vCPU-hours."]}}